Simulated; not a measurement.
{"formula": "Ba3MnNb2O9", "space_group": "P-3m1", "property": "magnetocrystalline anisotropy and orbital moments", "method": {"name": "r²SCAN with spin–orbit coupling, in the projected form, by second variation", "program": "dft", "known_error": "On insulators with first-row d³ or high-spin d⁵ ions in our tests, it missed the measured anisotropy by up to 0.35 meV per magnetic atom. On eight of those in the DFT code, second variation missed by up to 0.13 meV, which was half of that crystal's measured value, and gave the wrong sign for one with a tiny anisotropy. r²SCAN has no unique form for spins that can tilt. On 60 random magnets with small cells, in the DFT code but with older PAW data and coarser k-meshes, the spin–orbit part in its multicollinear form, which we trust less, differed from the projected form's by a median of 21%, and had the other sign for 6. In the projected form, second variation came within 10% of self-consistent runs for 56 of the 58 of those that had both."}, "notes": ["These values belong to the calculated collinear order, which may well not be the real one, and another order would have others.", "Spin–orbit coupling is added to the collinear state by second variation. In r²SCAN the spin moments within atomic spheres are Mn ±4.18 μB. This calculation leaves out the U, so its moments and gap differ from the ground state's. Without spin–orbit coupling, and on a rough k-mesh, the gap is about 1.4 eV.", "The anisotropy is for 0 K, and includes the dipolar energy. We haven't tested the orbital moments against measurements.", "The remaining notes are on the crystal's structure and ground state.", "In our tests on oxides of divalent Mn or Ni, the gap in r²SCAN with a U was mostly too narrow, by up to 1.8 eV.", "r²SCAN+U can choose the wrong magnetic order, or give one to a crystal that really has none."], "caution": "Some of these results are doubtful; see the notes after them.", "values": {"anisotropy_constant_MJ_per_m3": 0.0061, "anisotropy_energy_meV_per_magnetic_atom": 0.008, "easy_axis": "a", "hard_axis": "[0.50 1 0.10]", "direction_is_clear_of_the_known_error": false, "orbital_moments_μB": {"spins along a": {"Mn": 0.003}, "spins along [−0.10 −0.20 1]": {"Mn": 0.003}}}, "structure": {"cell": {"a": 5.831, "c": 7.169}, "sites": [["Ba", "1a", 0, 0, 0], ["Ba", "2d", "1/3", "2/3", 0.3338], ["Mn", "1b", 0, 0, 0.5], ["Nb", "2d", "1/3", "2/3", 0.8252], ["O", "3e", 0.5, 0, 0], ["O", "6i", 0.1739, 0.8261, 0.6791]], "relaxed_in": "r²SCAN+U (U = 1.7 eV on Mn)", "starting_structure": "a measured one from the Crystallography Open Database"}, "ground_state": {"method": "r²SCAN+U", "program": "dft", "energy_above_hull_meV_per_atom": 0, "magnetic_order": "antiferromagnetic"}, "notes_on_the_results": {"notes": ["In the calculated order, spins are opposed in 2/3 of the Mn–Mn pairs at 5.83 Å and in all at 7.17 Å. The real crystal's pattern can be another.", "The easiest direction comes out as a. Spins along [−0.10 −0.20 1] cost 0.0080 meV per magnetic atom more, and along [0.50 1 0.10], the hardest, 0.0325. The barrier between the first two is K = 0.0061 MJ/m³. K is less than semilocal functionals usually miss by in an insulator, so which direction is easier isn't settled. The order has less symmetry than the crystal, and this is for the domain whose spins are reversed by the shortest step along [110] and kept by that along a.", "In meV per magnetic atom, the energy along [−0.10 −0.20 1] less that along a is made of −0.0032 from spin–orbit coupling in second variation and +0.0112 from the dipolar fields between the atoms (without a sample's shape). Half the change in each element's spin–orbit energy is Ba −0.0018, Mn −0.0060, Nb +0.0046, O −0.0001. That splits what two elements cause together equally between them, and would add up to the first part if second order were exact.", "Orbital moments are means over a site's atoms, projected on orthogonalised (Löwdin) atomic orbitals, in second variation, and positive where parallel to the atom's spin.", "The dipolar part is summed over the spin density of the run without spin–orbit coupling. It leaves out each atom's field on itself, taking an atom to be all the points that lie nearest to it. With touching spheres as the atoms, it would be +0.0130 meV per magnetic atom, in place of +0.0112.", "In its projected form, r²SCAN sees the spin density only along the direction that is being tested, so a tilt of the spins away from that direction has no exchange field.", "The finest k-mesh has 240 points, with a smearing of 0.05 eV. The directions are compared by their free energies at that smearing. The PAW data and the cutoff, of 594 eV, are the defaults of the DFT code."]}, "run_times": {"this_property": ["r²SCAN single point (30 atoms, 30 k-points, spin-polarised): 11 s on 8 vCPUs (Intel Xeon).", "NumPy and SciPy, dipolar sum over the spin density: 9 s on 8 vCPUs (Intel Xeon).", "r²SCAN single point with force-theorem magnetic anisotropy, continued from the converged state, 2 runs (30 atoms, 30 k-points, spin-polarised): 44 s and 2.4 min (240-point k-mesh for the non-self-consistent bands) on 8 vCPUs (Intel Xeon).", "Together these used 28 vCPU-minutes."]}}